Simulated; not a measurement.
{"subject": "Segregation of Ti in place of Al to the coincidence interface of Al3Sc(111) with N-terminated WC-type TaN(0001)", "series": ["Guests in place of Al at the coincidence interface of Al3Sc(111) with N-terminated WC-type TaN(0001), in which the guest changes", "Ti in place of Al at the interfaces of Al3Sc (L12), in which the other material or the faces that meet changes"], "method": "Plane-wave PAW r²SCAN, at a cutoff of 510 eV, with no spin–orbit coupling, zero-point energy or entropy. The periodic cell has 156 sites and one guest for every 0.87 nm² of the interface, 10.0 Å from its images. Its size is fixed, and its second interface, whose atoms are held, is 13.1 Å away across the Al3Sc. The learned potential PET-MAD proposed forms at the interface from 24 starts. r²SCAN relaxed 3 of those forms, mostly the likeliest to be lowest. The perfect crystal, in a cell of 108 sites, was searched likewise. Throughout, the perfect crystal included, the guest replaces one Al atom. It may prefer another sort of site, which isn't compared here. A guest beside a vacancy wasn't tried, and a large one may lie lower there. Nor was it tried on the sites of the TaN or inside that, where it may lie lower. Relaxations ran to 0.015 eV/Å, looser than the program's default, on 4 k-points with a Gaussian smearing of 0.25 eV. Each energy is a single point on 28 k-points, at a smearing of 0.15 eV, with a search for lower electronic states, extrapolated to no smearing. In those the program solves a few k-points and interpolates to the rest, which isn't its default, and the search's trials take a coarser mesh. The other cells' meshes are about as dense. The other methods are such single points on r²SCAN's lowest structures, scaled to their own volume of Al3Sc: PBEsol (480 eV, lengths × 0.9961) and RPBE (480 eV, lengths × 1.0128). Neighbours are an element's atoms up to 1.25 times as far as its nearest. A Bader charge is left out where the program warned that the basins are ill-defined. A segregation energy is a form's energy less that of the guest's lowest form in the perfect crystal, so a negative one means that the interface binds it. Whether the guest would dissolve or precipitate isn't tested.", "known_errors": "In our tests on 6 cases at interfaces, twice the area moved the lowest segregation energy by 0.04 eV on average (8% of the mean size, and at most 0.11 eV), and the change in the work of separation by 0.07 eV on average (8% of the mean size, and at most 0.18 eV). Harder searches on other potentials found a form over 0.05 eV lower, in the bulk or at the interface, in none of 20 random cases, and on the faces in 4 of 20. None of those tests had a compound wire or SiO2. ", "lab_check": "Too few measurements could be compared to pass or fail our segregation energies at interfaces. Against the only one, a loosely measured enthalpy at Al's interface with Al₂O₃, r²SCAN bound the guest too weakly, by 57% of the measured size.", "clean_interface": {"method": "r²SCAN", "surface_cells_of_wire_and_partner": [1, 4], "angle_between_their_shortest_lattice_vectors_deg": 0.0, "wire_strain_percent": 0, "partner_principal_strains_percent": [-1.6, -1.6], "wire_thickness_A": 13.1, "partner_thickness_A": 9.9, "wire_atoms_in_a_full_layer": 12, "wire_atoms_added_at_the_interface": 0, "wires_outer_layers": [{"atoms": 12, "spacing_from_the_partners_first_layer_A": 1.2}], "pairs_across_the_interface": {"Al-N": {"shortest_A": 2.01, "within_2.3_A": {"pairs_per_nm2": 31.1, "mean_A": 2.02}}, "Al-Ta": {"shortest_A": 3.06, "within_3.49_A": {"pairs_per_nm2": 31.1, "mean_A": 3.08}}, "Sc-N": {"shortest_A": 2.17, "within_2.89_A": {"pairs_per_nm2": 10.4, "mean_A": 2.17}}, "Sc-Ta": {"shortest_A": 3.2, "within_4.08_A": {"pairs_per_nm2": 10.4, "mean_A": 3.2}}}, "work_of_separation_J_m2": 5.52, "work_of_parting_one_layer_within_the_wire_J_m2": 2.63, "found_by": "learned potentials' searches over translations and the number of the wire's formula units, with the lowest forms relaxed in r²SCAN. The orientation and termination were chosen, and the interface was kept sharp."}, "doubts": ["Some of these results are doubtful; see the notes after them."], "in_the_perfect_crystal": [{"form": "in place of Al", "r²SCAN": {"site_without_the_guest": {"neighbours": "4 Sc at a mean 2.89 Å and 8 Al at a mean 2.89 Å", "Voronoi_volume_A3": 17.1}, "guest_to_neighbours_A": {"Al": [2.86, 2.86, 2.86, 2.86, 2.86, 2.86, 2.86, 2.86], "Sc": [2.93, 2.93, 2.93, 2.93]}, "guest_Voronoi_volume_A3": 16.9, "largest_move_of_the_host_A": 0.05, "guest_Bader_charge_e": 0.7, "guest_Hirshfeld_moment_muB": 1.27}, "PBEsol": {"guest_Hirshfeld_moment_muB": 0.66}, "RPBE": {"guest_Hirshfeld_moment_muB": 1.03}}], "at_the_interface": [{"form": "in place of Al, 3.1 Å from the plane (the tightest site)", "such_places_per_nm2": 10.37, "note": "The guest has moved to a site of the host's other element, or that element has taken its own, so this is more than one defect.", "r²SCAN": {"site_without_the_guest": {"neighbours": "3 N at a mean 2.02 Å", "Voronoi_volume_A3": 12.8}, "guest_off_that_site_A": 3.02, "guest_to_neighbours_A": {"Al": [2.77, 2.82, 2.82, 2.82, 2.83, 2.84, 2.84, 2.88, 2.89, 2.95, 2.95], "Sc": [3.01]}, "guest_Voronoi_volume_A3": 16.7, "largest_move_of_the_host_A": 2.9, "guest_Hirshfeld_moment_muB": 0.0, "segregation_energy_eV": -1.23}}, {"form": "in place of Al, 0.6 Å from the plane (the tightest site)", "such_places_per_nm2": 10.37, "r²SCAN": {"site_without_the_guest": {"neighbours": "3 N at a mean 2.02 Å", "Voronoi_volume_A3": 12.8}, "guest_to_neighbours_A": {"N": [2.02, 2.02, 2.05]}, "guest_Voronoi_volume_A3": 12.9, "largest_move_of_the_host_A": 0.09, "guest_Hirshfeld_moment_muB": 0.0, "segregation_energy_eV": -1.18}, "PBEsol": {"guest_Hirshfeld_moment_muB": 0.0}, "RPBE": {"guest_Hirshfeld_moment_muB": 0.0}}, {"form": "in place of Al, 3.0 Å from the plane (the roomiest site)", "such_places_per_nm2": 10.37, "r²SCAN": {"site_without_the_guest": {"neighbours": "4 Sc at a mean 2.87 Å, 8 Al at a mean 2.91 Å and 3 N at a mean 3.94 Å", "Voronoi_volume_A3": 17.2}, "guest_to_neighbours_A": {"Al": [2.82, 2.82, 2.85, 2.85, 2.91, 2.91, 2.91, 2.91], "Sc": [2.84, 2.93, 2.94, 2.94], "N": [3.86, 3.99, 3.99]}, "guest_Voronoi_volume_A3": 17.0, "largest_move_of_the_host_A": 0.09, "guest_Hirshfeld_moment_muB": 1.11, "segregation_energy_eV": -0.06}}], "lowest_form": {"segregation_energy_eV": {"r²SCAN": -1.18, "PBEsol": -1.44, "RPBE": -1.23}, "agreement": "The methods agree on the sign. In r²SCAN, PBEsol and RPBE the interface binds the guest. They span 0.26 eV, or 18% of the largest."}, "cohesion": {"method": "The cell is parted between its two materials by 13 Å of vacuum, with a dipole correction, and relaxed. The change in the work of separation is the guest's energy on the faces less that in its lowest form at the interface (Rice and Wang's measure), so a positive one strengthens it and a negative one embrittles it. This is ideal brittle parting, with no plasticity, and it matters only as far as the guest gathers there. r²SCAN relaxed 3 of the potential's forms on the faces. The two materials stay joined at the cell's second interface.", "lab_check": "This sort missed its lab check, of the sign of a guest's effect on adhesion. With the guest in the lowest form that counted on either face, r²SCAN (in some cases r²SCAN+rVV10) had the right sign in 12 of 13 cases where it lowers a measured adhesion, and in 6 of 11 where it raises one (3 of 11 before we found values on oxides' faces unsound, and stopped counting them). With the guest kept on the wire's face those were 9 of 13 and 9 of 11. Most of the measurements are loose, and a bare face can be far more reactive than a real one.", "doubts": ["Some of these results are doubtful; see the notes after them."], "with_the_guest_on_the_face_of_the_wire": {"form": "in place of Al, 2.4 Å beneath the outermost plane of the face of Al3Sc", "r²SCAN": {"site_without_the_guest": {"neighbours": "8 Al at a mean 2.92 Å and 4 Sc at a mean 2.89 Å", "Voronoi_volume_A3": 17.3}, "guest_to_neighbours_A": {"Al": [2.85, 2.85, 2.88, 2.88, 2.91, 2.91, 2.92, 2.92], "Sc": [2.87, 2.92, 2.93, 2.98]}, "guest_Voronoi_volume_A3": 17.3, "largest_move_of_the_host_A": 0.09, "guest_Bader_charge_e": 0.67, "guest_Hirshfeld_moment_muB": 1.23, "change_in_work_function_eV": -0.06, "segregation_energy_eV": 0.02}, "PBEsol": {"guest_Hirshfeld_moment_muB": 0.71}, "RPBE": {"guest_Hirshfeld_moment_muB": 0.97}, "change_in_work_of_separation_eV_per_guest": {"r²SCAN": 1.2, "PBEsol": 1.47, "RPBE": 1.31}}, "with_the_guest_on_the_face_of_the_other_material": {"form": "1.1 Å beyond the outermost plane of the face of TaN, with one Al site left empty on the other face", "r²SCAN": {"site_without_the_guest": {"neighbours": "6 Al at a mean 2.91 Å and 3 Sc at a mean 2.94 Å"}, "guest_to_neighbours_A": {"N": [1.85, 1.85, 1.85]}, "largest_move_of_the_host_A": 0.2, "guest_Bader_charge_e": 1.85, "guest_Hirshfeld_moment_muB": 0.0, "change_in_work_function_eV": -2.05}, "PBEsol": {"guest_Hirshfeld_moment_muB": 0.0}, "RPBE": {"guest_Hirshfeld_moment_muB": 0.0}}, "notes_on_the_results": {"doubts": ["In r²SCAN, on the faces, the final single point has forces of up to 0.25 eV/Å, so the form may lie somewhat lower.", "The clean Al3Sc parts more easily within itself, so this isn't where the joint would break, and its own atoms may also gain by staying on the other face.", "So its faces are metastable, and the value of a guest that disturbs them is unsure by up to about 1.4 eV."]}}, "structure": {"about": "The lowest form at the interface, relaxed in r²SCAN, in Å, from the guest outwards. The interface is normal to z.", "cell": [[8.669, 5.005, 0.0], [-8.669, 5.005, 0.0], [-2.89, 1.668, 22.965]], "atoms": "Ti 0.00 0.00 0.00; N 1.46 0.84 1.12; N 0.00 -1.68 1.12; N -1.52 0.87 1.07; Al 2.84 -0.02 -0.10; Al 1.44 -2.45 -0.10; Sc 1.44 2.54 -0.24; Al -0.03 1.63 -2.44; Sc -1.49 -2.52 -0.24; Al -1.43 -0.79 -2.44; Al -1.45 2.56 -0.10; Al -2.94 -0.02 -0.10; Ta 1.42 -0.82 2.51; Ta -0.02 1.68 2.50; Ta -1.47 -0.83 2.50; Sc 1.45 -0.84 -2.53; N 2.84 -1.64 1.11; N -0.05 3.37 1.12; N -2.94 -1.64 1.12; Ta 2.87 1.68 2.50; Al 2.89 1.67 -2.49; Al -2.89 1.67 -2.48; Al 0.00 -3.34 -2.49; Ta -0.02 -3.33 2.50; Ta -2.92 1.68 2.50; N 1.42 0.85 3.96; N -0.03 -1.66 3.96; N -1.47 0.84 3.96; N 4.32 0.84 1.01; N -2.88 3.37 1.11; N -4.36 0.81 1.11; Al -4.36 -2.44 -0.08; Sc 4.33 -2.50 -0.23; Ta 4.31 -0.83 2.50; Al 4.32 -0.82 -2.49; Al 2.87 -3.34 -2.49; Ta 1.43 4.18 2.50; Ta -1.47 4.18 2.53; Ta -4.35 -0.82 2.53; Sc -4.36 -0.83 -2.52; Sc -1.47 0.85 -4.84; Al 1.42 0.84 -4.87; Al -0.02 -1.65 -4.87; N 2.87 -1.66 3.96; N -0.02 3.34 3.96; N -2.91 -1.66 3.96; Ta 1.42 -0.82 5.41; Ta -0.02 1.68 5.40; Ta -1.47 -0.82 5.40; Al -5.75 -0.01 -0.08; Al 5.81 -0.02 -0.08; Al 2.86 -1.66 -4.88; N 4.31 0.84 3.95; Al -0.03 3.34 -4.88; Al -2.91 -1.65 -4.88; N 2.86 3.34 3.96; N -1.47 -4.16 3.96; N -2.92 3.35 3.96; N -4.36 0.85 3.96; N -5.76 -1.64 1.12; Ta 2.87 1.68 5.40; Ta -0.02 -3.33 5.40; Ta -2.91 1.68 5.40; Al 5.75 1.68 -2.50; Ta 5.76 1.68 2.50; Ta -5.80 1.68 2.50; Sc 4.32 0.84 -4.84; Sc 1.43 -4.17 -4.84; Al -4.35 0.83 -4.88; Ta 4.31 -0.82 5.40; Ta 1.42 4.18 5.40; Ta -1.47 4.18 5.41; Ta -4.36 -0.82 5.41; N 1.42 0.85 6.85; N -0.02 -1.66 6.85; N -1.47 0.84 6.85; Al -0.01 0.00 -7.24; N 7.20 0.80 1.12; N -7.24 0.84 1.01; N 2.87 -1.66 6.85; N -0.02 3.34 6.85; N -2.91 -1.66 6.85; Sc 7.21 -0.82 -2.52; Al -7.25 -0.82 -2.50; Al 5.77 -1.66 -4.88; Al -5.79 -1.66 -4.88; Al 1.42 -2.49 -7.24; Al 2.86 0.00 -7.24; Sc 1.42 2.51 -7.23; Sc -1.46 -2.49 -7.23; Al -1.47 2.52 -7.24; Al -2.92 0.00 -7.24; Ta 5.76 1.68 5.40; Ta -5.80 1.68 5.40; N 4.31 0.84 6.85; N 2.87 3.34 6.85; N -1.47 -4.16 6.85; N -2.91 3.34 6.85; N -4.36 0.85 6.85; N -7.24 0.84 3.95; Ta 1.42 -0.82 8.30; Ta -0.02 1.68 8.30; Ta -1.47 -0.83 8.30; Al 8.61 -0.01 -0.08; Al 7.21 0.84 -4.89; Sc 4.31 -2.49 -7.23; Al -4.35 -2.48 -7.24; Ta 2.86 1.68 8.30; Ta -0.03 -3.32 8.30; Ta -2.92 1.68 8.30; Al 5.77 0.00 -7.24; Al -5.79 0.00 -7.24; Ta 4.31 -0.83 8.30; Ta 1.42 4.17 8.30; Ta -2.91 -3.32 8.30; Ta -1.47 4.18 8.30; Ta -4.36 -0.82 8.30; Al 0.00 1.69 -9.57; Al -1.47 -0.85 -9.57; N -1.47 0.84 9.67; Sc 1.42 -0.83 -9.69; N 1.42 0.79 9.74; N 0.02 -1.63 9.74; N -7.25 0.84 6.85; Al 2.85 1.69 -9.57; Al -0.04 -3.32 -9.57; Al -2.94 1.69 -9.58; Ta -5.80 1.68 8.30; N 2.82 -1.63 9.74; N -0.07 3.37 9.74; N -2.96 -1.63 9.74; Al 1.42 4.15 -9.57; Al 2.89 -3.32 -9.57; Al -2.89 -3.32 -9.57; Al 4.31 -0.85 -9.57; N 4.31 0.84 9.67; Sc -4.36 -0.83 -9.68; N -2.87 3.37 9.74; N -4.36 0.79 9.74; Al -0.05 0.02 10.87; Al -1.47 2.48 10.87; Al -2.88 0.02 10.87; Al 2.90 0.03 10.87; Al 1.42 -2.53 10.87; Al 8.64 0.00 -7.24; N -5.76 -1.63 9.74; Sc 1.42 2.51 11.12; Sc -1.47 -2.49 11.12; Al 4.31 2.48 10.87; Sc 7.20 -0.83 -9.68; N -7.25 0.84 9.67; N 7.20 0.79 9.74; Sc -4.36 2.51 11.12; Al 5.73 0.03 10.87; Al -5.83 0.03 10.87; Al -8.66 0.03 10.87"}, "notes_on_the_results": {"doubts": ["A form at the interface that relaxed about 0.1 eV lower isn't counted, since in it the guest or a host's atom moved to the other element's site."]}, "run_times": ["relaxations with the learned potential PET-MAD, which propose the guest's sites, 3 runs (108 to 156 atoms): 81 to 149 s each on 16 vCPUs (AMD EPYC).", "r²SCAN relaxation, 14 runs (108 to 156 atoms): 79 to 1,259 s each on 8 vCPUs (AMD EPYC, AMD EPYC 9755, Intel Xeon).", "r²SCAN single point, with a search for lower electronic states, in the DFT code, 2 runs (108 atoms): 355 to 574 s each on 8 vCPUs (AMD EPYC, Intel Xeon).", "r²SCAN single point, with a search for lower electronic states, in the DFT code, 5 runs (108 to 156 atoms): 208 to 2,706 s each on 16 vCPUs (AMD EPYC, Intel Xeon).", "PBEsol stresses of the perfect crystal, for its lattice, in the DFT code (4 atoms): 5 s on 16 vCPUs (AMD EPYC).", "PBEsol single point, with a search for lower electronic states, in the DFT code (108 atoms): 172 s on 16 vCPUs (Intel Xeon).", "PBEsol single point, with a search for lower electronic states, in the DFT code (108 atoms): 137 s on 8 vCPUs (AMD EPYC).", "RPBE stresses of the perfect crystal, for its lattice, in the DFT code (4 atoms): 5 s on 16 vCPUs (AMD EPYC).", "RPBE single point, with a search for lower electronic states, in the DFT code (108 atoms): 288 s on 16 vCPUs (AMD EPYC 9755).", "RPBE single point, with a search for lower electronic states, in the DFT code (108 atoms): 166 s on 8 vCPUs (AMD EPYC).", "r²SCAN relaxation, in which at least one calculation stopped for want of memory: 398 s on 8 vCPUs (AMD EPYC 9755).", "r²SCAN relaxation, 2 runs (156 atoms): 17 to 27 s each on one H100.", "r²SCAN single point, with a search for lower electronic states, in the DFT code, 4 runs (156 atoms): 41 to 158 s each on one H100.", "PBEsol single point, with a search for lower electronic states, in the DFT code, 3 runs (156 atoms): 23 to 98 s each on one H100.", "PBEsol single point, with a search for lower electronic states, in the DFT code, 2 runs (156 atoms): 28 to 46 s each on one H200.", "RPBE single point, with a search for lower electronic states, in the DFT code, 3 runs (156 atoms): 25 to 75 s each on one H100.", "RPBE single point, with a search for lower electronic states, in the DFT code, 2 runs (156 atoms): 23 to 92 s each on one H200.", "r²SCAN single point, with a search for lower electronic states, in the DFT code (156 atoms): 187 s on one H200."]}